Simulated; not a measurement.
{"formula": "La3CoGa", "space_group": "C2/m", "property": "magnetic ground state among collinear orders", "method": {"name": "r²SCAN", "program": "dft", "known_error": "On metals of V to Ni other than oxides and halides in our tests, it told rightly whether a magnet has a net moment or is an antiferromagnet in 82 of 96, made strong magnets' net moments 14% too large on average, and gave moments to 13 of 22 that have no magnetic order. Its competing phases and elements may have used any of our builds. Put on one zero, their energies agreed within 0.13 meV per atom in nine of ten, but about one magnetic run in fifty ended in another state."}, "notes": ["r²SCAN puts the magnetic metals Cr, Fe and Co too low in energy beside many of their compounds, so one that has been made can seem unstable, most of all where that element is among its competing phases."], "structure": {"cell": {"a": 11.387, "b": 5.266, "c": 9.781, "beta": 112.81}, "sites": [["La", "4i", 0.1168, 0, 0.2586], ["La", "4i", 0.1521, 0, 0.6345], ["La", "4i", 0.3738, 0, 0.0744], ["Co", "4i", 0.0842, 0, 0.9362], ["Ga", "4i", 0.4224, 0, 0.5679]], "relaxed_in": "r²SCAN", "starting_structure": "a calculated one from the Alexandria database"}, "values": {"magnetic_order": "none", "kind_of_order_is_decided_in_this_method": true, "net_moment_μB_per_formula_unit": 0.0}, "ground_state": {"method": "r²SCAN", "program": "dft", "energy_above_hull_meV_per_atom": 79}, "notes_on_the_results": {"notes": ["No lower state came from starting with parallel or opposed spins."]}}